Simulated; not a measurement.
{"material": "amorphous SiO₂/largely crystalline HfO₂ with an oxide layer of 75% Ta and 25% Y", "family": "dipole layers between amorphous silica and largely crystalline hafnia", "design": {"dopant": "Ta", "codopant": "Y", "share": 25}, "added_cations_1e14_per_cm2": {"Ta": 5.44, "Y": 1.81}, "method": "Learned potentials made this structure. NEP89 quenched the two films, and PET-MAD relaxed them, and then, with every mass set to 25 u, melted the middle of the stack at 5000 K, held it at 3200 K for 4.5 ps, cooled it to 1400 K in 9 ps and then to 100 K, and relaxed it. r²SCAN at 500 eV (PAW, Γ point, dipole correction) then relaxed it for up to 12 steps, towards 0.12 eV/Å. Atoms tagged 0 stayed where the potentials put them, and those tagged 2 moved as one body. The undoped stacks' and crystalline oxides' values were calculated beforehand in the DFT code, with the same PAW files. A threshold shift is the vacuum step of a blank, which is the same stack with a layer of HfO₂, less this stack's.", "check_against_measurements": "This method missed its check: for six elements, differences between mean shifts were 0.32 V off, where 0.25 was allowed and predicting no change gives 0.44. That supports a large change's direction, and not its size. The other quantities are unchecked. Measured with Y alone, in other stacks: −0.14 V for 0.1 nm of its oxide, and −0.22 V for 0.7 nm (Zheng et al., IEEE Transactions on Electron Devices, 2022).", "limits": "There is no silicon channel, gate metal or fixed charge, and the layer was put at the interface by hand. The potentials have no explicit long-range electrostatics. PET-MAD's energies favour large dipoles more than r²SCAN's do, so it probably exaggerates differences between layers. The slab's free faces can set its gap. The melt's height is fixed by an assumed volume for each oxide, which the added thickness mostly repeats.", "note": "This is one small glass. Its step scatters from glass to glass by 0.6 to 1.2 V, depending on the layer, so only the mean of many is a prediction. A state's shares are as the DFT code divides it among the atoms, and another division would give other shares.", "zero_of_the_shifts": "The blank only adds HfO₂ to HfO₂, which should shift nothing, yet its vacuum step lies 0.26 ± 0.05 V from that of the stack with no layer, for an unknown cause. So the zero of these shifts is unsure by about that much, and those from the blank were mostly more negative than the measured ones. This layer's mean shift is negative from the blank and positive from the stack with no layer, so the calculation doesn't show which way it moves a threshold.", "threshold_shift_of_all_cells_V": {"mean": -0.207, "standard_error": 0.069, "cells": 126, "mean_from_the_stack_with_no_layer": 0.056}, "r2SCAN": {"vacuum_step_hafnia_less_silica_eV": -1.924, "slab_gap_eV": 3.672, "highest_filled_state_shares": {"O": 0.95, "Si": 0.02, "Hf": 0.01, "Ta": 0.01, "Y": 0.01}, "lowest_empty_state_shares": {"O": 0.36, "Si": 0.0, "Hf": 0.28, "Ta": 0.34, "Y": 0.01}, "threshold_shift_V": 0.897, "largest_force_left_eV_per_angstrom": 0.118, "dopants": {"Ta": {"effective_coordination_number": 5.03, "oxygen_bond_angstrom": 1.929, "share_of_its_oxygens_on_Si": 0.29, "share_of_its_oxygens_on_Hf": 0.57}, "Y": {"effective_coordination_number": 5.44, "oxygen_bond_angstrom": 2.267, "share_of_its_oxygens_on_Si": 0.15, "share_of_its_oxygens_on_Hf": 0.77}}, "Si_O_Si_bridges": 42, "oxygens_on_one_Si": 12, "O_O_bonds": 0}, "structure_from_the_learned_potentials": {"cell_angstrom": [10.5, 10.5, 30.0], "elements": "O Si O Si O O O O O O Si O Si O O O O Si O Si O O O Si O O Si O O O O Si Si Si O O Si O Si O O O O O O O Si Si Si O Si O Si Si O Si O O O O Si O Si Si O O O O O O Si O O Hf O O O O O O O Hf O O Hf O O Hf Hf Hf Hf O O O O O Hf O O O O O Hf O Hf Hf Hf O Hf O Hf Hf O O O Hf O Hf Hf O O O O Hf O O O O O O Hf O O Hf O O Hf O O Hf Hf O O O O O Ta Ta O O O O Ta O O Ta O O Ta Y O Y Ta O O O O O O O", "tags": "10001100010110110101101110011001111100011100111000100111100001000000010011211212221112221112221121211221212112211211211221221222211222112112221111111111111111111111111111", "positions_angstrom": [[10.475, 1.484, 13.296], [8.499, 0.38, 6.63], [6.005, 5.307, 8.223], [9.253, 5.872, 7.165], [8.347, 2.245, 11.874], [6.91, 3.614, 10.142], [2.183, 1.842, 8.411], [8.112, 10.235, 8.074], [0.698, 2.908, 6.491], [6.162, 9.138, 9.699], [9.8, 2.844, 7.338], [9.228, 5.648, 10.664], [1.038, 2.138, 9.537], [5.594, 0.103, 7.604], [4.165, 1.753, 14.079], [10.279, 9.684, 12.208], [1.512, 9.627, 8.08], [6.972, 8.36, 10.85], [10.091, 1.973, 8.674], [8.486, 6.865, 9.906], [4.274, 4.06, 9.79], [7.318, 10.379, 5.618], [6.841, 1.045, 9.932], [2.962, 4.152, 10.746], [5.708, 2.231, 12.048], [7.854, 5.862, 6.333], [1.434, 7.113, 6.316], [2.649, 4.293, 16.541], [2.765, 8.21, 10.043], [1.994, 0.681, 6.051], [9.397, 4.352, 7.704], [0.14, 8.267, 12.88], [0.776, 0.475, 12.272], [4.517, 2.884, 13.009], [3.302, 7.4, 18.481], [3.315, 7.954, 12.599], [5.011, 2.874, 6.416], [5.503, 6.865, 6.115], [4.252, 7.87, 6.123], [6.898, 6.767, 10.401], [0.919, 7.335, 11.775], [0.93, 1.141, 10.798], [9.069, 6.907, 8.429], [4.816, 9.271, 5.407], [8.607, 8.375, 10.542], [2.805, 5.729, 11.092], [9.325, 2.59, 13.119], [2.5, 8.381, 8.472], [2.096, 2.129, 6.807], [8.59, 2.023, 6.608], [2.507, 7.286, 11.37], [5.71, 4.23, 5.834], [5.738, 3.947, 9.099], [8.882, 3.128, 16.035], [10.14, 4.005, 12.904], [6.941, 2.236, 11.03], [9.419, 7.257, 13.274], [1.685, 7.072, 7.936], [0.053, 6.23, 6.198], [9.991, 10.393, 6.324], [1.025, 9.971, 6.55], [3.235, 3.219, 12.033], [6.66, 10.376, 8.786], [6.28, 5.552, 6.622], [3.852, 8.416, 7.59], [5.303, 1.534, 5.533], [3.381, 3.003, 6.381], [5.571, 2.79, 7.96], [1.128, 8.597, 5.721], [1.546, 3.607, 10.087], [5.718, 0.02, 5.981], [2.946, 6.941, 5.63], [3.402, 1.857, 17.318], [3.12, 6.308, 16.763], [6.336, 9.214, 22.773], [4.896, 0.178, 20.442], [1.338, 4.993, 20.992], [6.333, 3.968, 22.774], [2.837, 4.127, 19.008], [8.086, 3.641, 24.585], [8.085, 8.893, 24.586], [4.583, 5.082, 23.068], [9.777, 4.796, 18.941], [7.964, 0.086, 20.844], [9.857, 1.458, 20.136], [9.834, 9.216, 22.77], [1.092, 1.199, 24.533], [8.084, 10.33, 23.06], [4.731, 0.8, 15.742], [2.62, 3.217, 20.79], [6.057, 1.766, 20.511], [9.837, 1.241, 22.579], [4.586, 1.199, 24.532], [2.832, 3.969, 22.775], [10.026, 10.097, 19.484], [0.551, 2.154, 18.316], [4.586, 10.329, 23.061], [4.911, 5.305, 16.875], [1.082, 3.639, 24.593], [1.076, 7.464, 20.302], [5.474, 2.779, 16.153], [6.335, 6.492, 22.583], [2.834, 7.745, 24.164], [6.582, 5.859, 18.924], [2.834, 2.492, 24.16], [0.926, 4.209, 17.712], [9.835, 2.495, 24.161], [7.857, 4.164, 16.772], [1.681, 0.746, 17.27], [1.08, 8.892, 24.587], [1.084, 5.08, 23.067], [9.793, 6.314, 20.411], [8.149, 7.719, 20.967], [2.837, 1.246, 22.572], [7.973, 9.54, 17.704], [2.912, 6.531, 20.413], [4.58, 3.639, 24.588], [7.716, 4.293, 18.91], [6.157, 6.853, 20.546], [9.838, 3.964, 22.774], [8.077, 1.202, 24.53], [5.801, 3.13, 18.838], [1.091, 6.452, 24.536], [1.083, 10.332, 23.059], [8.086, 5.157, 20.916], [2.839, 6.495, 22.58], [2.833, 9.22, 22.778], [9.834, 6.491, 22.583], [8.086, 6.451, 24.538], [10.371, 3.712, 16.112], [4.358, 9.329, 19.037], [6.333, 1.242, 22.574], [4.586, 8.889, 24.586], [6.335, 7.743, 24.165], [4.975, 4.254, 13.704], [8.746, 1.673, 16.732], [9.835, 7.748, 24.162], [4.496, 2.714, 21.094], [2.337, 9.986, 18.596], [6.332, 2.494, 24.158], [8.086, 5.081, 23.065], [4.585, 6.449, 24.542], [1.096, 2.002, 20.842], [8.091, 2.497, 19.928], [6.422, 7.304, 14.966], [1.176, 6.248, 17.437], [4.405, 3.515, 17.475], [9.166, 5.559, 12.529], [6.761, 0.152, 15.428], [7.576, 5.183, 13.192], [2.171, 10.473, 12.887], [8.445, 2.84, 14.478], [6.646, 8.946, 14.271], [2.7, 10.465, 15.635], [4.343, 7.919, 20.72], [2.858, 9.105, 14.138], [4.806, 9.59, 14.349], [8.561, 9.214, 14.714], [8.662, 10.336, 16.241], [0.821, 8.325, 18.284], [3.166, 7.636, 15.397], [6.312, 4.993, 15.075], [8.231, 9.069, 19.616], [4.969, 10.098, 17.407], [9.36, 7.584, 18.859], [6.663, 8.791, 12.363], [4.535, 5.388, 20.968], [1.024, 8.461, 14.204], [0.057, 10.053, 16.709], [6.364, 8.599, 19.395]]}, "structure_after_r2SCAN": {"cell_angstrom": [10.5, 10.5, 30.0], "elements": "O Si O Si O O O O O O Si O Si O O O O Si O Si O O O Si O O Si O O O O Si Si Si O O Si O Si O O O O O O O Si Si Si O Si O Si Si O Si O O O O Si O Si Si O O O O O O Si O O Hf O O O O O O O Hf O O Hf O O Hf Hf Hf Hf O O O O O Hf O O O O O Hf O Hf Hf Hf O Hf O Hf Hf O O O Hf O Hf Hf O O O O Hf O O O O O O Hf O O Hf O O Hf O O Hf Hf O O O O O Ta Ta O O O O Ta O O Ta O O Ta Y O Y Ta O O O O O O O", "tags": "10001100010110110101101110011001111100011100111000100111100001000000010011211212221112221112221121211221212112211211211221221222211222112112221111111111111111111111111111", "positions_angstrom": [[10.503, 1.377, 13.239], [8.499, 0.38, 6.63], [6.005, 5.307, 8.223], [9.253, 5.872, 7.165], [8.403, 2.21, 11.805], [6.918, 3.609, 10.132], [2.183, 1.842, 8.411], [8.112, 10.235, 8.074], [0.698, 2.908, 6.491], [6.179, 9.118, 9.679], [9.8, 2.844, 7.338], [9.225, 5.576, 10.625], [1.035, 2.103, 9.532], [5.594, 0.103, 7.604], [4.198, 1.647, 14.034], [10.299, 9.582, 12.16], [1.512, 9.627, 8.08], [6.971, 8.31, 10.817], [10.091, 1.973, 8.674], [8.487, 6.815, 9.902], [4.276, 4.023, 9.783], [7.318, 10.379, 5.618], [6.838, 1.033, 9.93], [2.972, 4.09, 10.745], [5.766, 2.211, 12.056], [7.854, 5.862, 6.333], [1.434, 7.113, 6.316], [2.683, 4.132, 16.461], [2.761, 8.182, 10.041], [1.994, 0.681, 6.051], [9.397, 4.352, 7.704], [0.147, 8.169, 12.849], [0.798, 0.368, 12.214], [4.543, 2.813, 12.997], [3.347, 7.225, 18.395], [3.345, 7.85, 12.564], [5.011, 2.874, 6.416], [5.503, 6.865, 6.115], [4.252, 7.87, 6.123], [6.893, 6.72, 10.372], [0.928, 7.233, 11.749], [0.942, 1.053, 10.752], [9.069, 6.907, 8.429], [4.816, 9.271, 5.407], [8.608, 8.322, 10.545], [2.823, 5.668, 11.066], [9.384, 2.513, 13.056], [2.5, 8.381, 8.472], [2.096, 2.129, 6.807], [8.59, 2.023, 6.608], [2.514, 7.216, 11.335], [5.71, 4.23, 5.834], [5.738, 3.947, 9.099], [8.926, 2.994, 15.969], [10.223, 3.914, 12.869], [6.97, 2.227, 11.008], [9.428, 7.16, 13.242], [1.685, 7.072, 7.936], [0.053, 6.23, 6.198], [9.991, 10.393, 6.324], [1.025, 9.971, 6.55], [3.266, 3.152, 12.022], [6.66, 10.376, 8.786], [6.28, 5.552, 6.622], [3.852, 8.416, 7.59], [5.303, 1.534, 5.533], [3.381, 3.003, 6.381], [5.571, 2.79, 7.96], [1.128, 8.597, 5.721], [1.54, 3.554, 10.122], [5.718, 0.02, 5.981], [2.946, 6.941, 5.63], [3.441, 1.718, 17.242], [3.137, 6.153, 16.667], [6.363, 9.01, 22.67], [4.922, -0.045, 20.377], [1.38, 4.783, 20.889], [6.36, 3.763, 22.671], [2.882, 3.908, 18.926], [8.113, 3.437, 24.482], [8.113, 8.688, 24.483], [4.611, 4.877, 22.965], [9.811, 4.605, 18.86], [7.961, -0.122, 20.74], [9.908, 1.26, 20.021], [9.861, 9.011, 22.666], [1.119, 0.995, 24.43], [8.111, 10.126, 22.956], [4.777, 0.686, 15.691], [2.67, 2.998, 20.707], [6.093, 1.545, 20.41], [9.865, 1.036, 22.475], [4.613, 0.995, 24.429], [2.859, 3.764, 22.672], [10.072, 9.889, 19.436], [0.588, 1.975, 18.245], [4.613, 10.125, 22.957], [4.929, 5.169, 16.802], [1.11, 3.435, 24.49], [1.105, 7.265, 20.209], [5.538, 2.644, 16.097], [6.362, 6.287, 22.48], [2.861, 7.541, 24.061], [6.604, 5.637, 18.83], [2.861, 2.288, 24.057], [0.977, 4.035, 17.652], [9.862, 2.29, 24.058], [7.903, 4.033, 16.695], [1.746, 0.579, 17.207], [1.107, 8.688, 24.484], [1.112, 4.875, 22.964], [9.826, 6.13, 20.305], [8.175, 7.522, 20.877], [2.864, 1.041, 22.469], [8.008, 9.409, 17.632], [2.945, 6.34, 20.317], [4.608, 3.435, 24.485], [7.753, 4.084, 18.838], [6.191, 6.636, 20.442], [9.865, 3.76, 22.671], [8.105, 0.998, 24.427], [5.839, 2.935, 18.76], [1.118, 6.247, 24.433], [1.11, 10.127, 22.956], [8.105, 4.965, 20.817], [2.866, 6.291, 22.477], [2.86, 9.015, 22.675], [9.861, 6.287, 22.48], [8.114, 6.247, 24.435], [10.421, 3.56, 16.049], [4.4, 9.131, 18.95], [6.36, 1.037, 22.471], [4.613, 8.684, 24.483], [6.363, 7.539, 24.062], [4.98, 4.181, 13.711], [8.78, 1.553, 16.691], [9.862, 7.543, 24.059], [4.544, 2.5, 21.01], [2.385, 9.801, 18.516], [6.36, 2.29, 24.055], [8.114, 4.877, 22.962], [4.612, 6.244, 24.439], [1.14, 1.788, 20.752], [8.135, 2.299, 19.857], [6.461, 7.187, 14.943], [1.218, 6.071, 17.404], [4.444, 3.374, 17.403], [9.229, 5.459, 12.488], [6.802, 0.042, 15.37], [7.643, 5.054, 13.14], [2.196, 10.359, 12.818], [8.494, 2.708, 14.416], [6.675, 8.826, 14.236], [2.728, 10.342, 15.569], [4.374, 7.718, 20.642], [2.885, 9.0, 14.079], [4.831, 9.468, 14.33], [8.593, 9.106, 14.651], [8.706, 10.218, 16.178], [0.849, 8.159, 18.198], [3.157, 7.525, 15.35], [6.366, 4.9, 15.033], [8.247, 8.868, 19.523], [5.013, 9.989, 17.366], [9.39, 7.397, 18.765], [6.654, 8.709, 12.336], [4.556, 5.179, 20.864], [1.042, 8.375, 14.163], [0.09, 9.92, 16.657], [6.39, 8.362, 19.27]]}, "run_times": ["melt and quench of 2 cells with the learned potential PET-MAD, 64 runs (170 atoms): 2,291 to 6,774 s each on 4 vCPUs (AMD EPYC, Intel Xeon).", "r²SCAN relaxation, 128 runs (170 atoms): 118 to 1,296 s each on 16 vCPUs (AMD EPYC, Intel Xeon).", "HSE06 single point, 4 runs (170 atoms): 442 to 1,157 s each on 16 vCPUs (AMD EPYC)."]}